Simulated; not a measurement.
{"formula": "Tl3TaS4", "space_group": "I-43m", "property": "relaxed structure and ground state", "method": {"name": "vdW-DF-cx", "program": "VASP 6.6.1", "in_general": "The crystal is relaxed with density functional theory in VASP, a plane-wave PAW code, using vdW-DF-cx, a nonlocal van der Waals functional, with spin. DFT starts from a learned potential's guess (PET-MAD or PET-OMat) where that lies near the starting structure, and from the starting structure too where the guess goes far. A few collinear magnetic orders are tried wherever a moment survives, and the relaxation keeps the starting symmetry unless such an order lowers it. All this is at 0 K, for perfectly ordered crystals, without zero-point energy, spin–orbit coupling or a Hubbard U. VASP gives the energies, forces and stresses, and our own optimiser moves the atoms and the cell, with the stress corrected for the finite cutoff.", "caveats": ["Spin–orbit coupling, which is left out, may narrow this gap. In our tests on 202 insulators with thallium, pooled over methods from PBE and r²SCAN to hybrids and G₀W₀, it took 0.15 eV off the gap in the median, and up to 1.0."]}, "values": {"volume_Å3_per_atom": 27.58, "density_g_per_cm3": 6.94, "formation_energy_eV_per_atom": -0.67, "band_gap_eV": 2.45, "least_direct_gap_eV": 2.47, "magnetic_order": "none"}, "structure": {"cell": {"a": 7.613}, "sites": [["Tl", "6b", 0, 0.5, 0.5], ["Ta", "2a", 0, 0, 0], ["S", "8c", 0.1731, 0.1731, 0.1731]], "relaxed_in": "vdW-DF-cx", "starting_structure": "a measured one from the Crystallography Open Database", "before_relaxation": {"space_group": "I-43m", "cell": {"a": 7.67}, "sites": [["Tl", "6b", 0, 0.5, 0.5], ["Ta", "2a", 0, 0, 0], ["S", "8c", 0.18, 0.18, 0.18]]}}, "measured": ["Measured at an unlisted temperature: a = 7.670 Å (Crevecoeur, Acta Crystallographica 17, 757, 1964; COD 2310548). The relaxed volume is 2.2% smaller. In the measured cell, the relaxed fractional coordinates put every atom within 0.10 Å of its measured place. One Ta atom's 4 nearest S in the measured crystal lie at a mean of 2.39 Å, and in the relaxed one the same atoms lie at a mean of 2.28 Å. Either the calculation or the measurement may be at fault, since published coordinates are often much less sure than the cell."], "notes_on_the_results": {"notes": ["Relaxed Tl₃TaS₄: space group I-43m, 8 atoms in the primitive cell, 27.58 Å³ per atom, 6.94 g/cm³", "Neighbours: Tl has 4 S at 3.11 Å [TlS₄, with angles of 74 and 130°]. Ta has 4 S at 2.28 Å [TaS₄ tetrahedron]. S has 1 Ta at 2.28 Å and 3 Tl at 3.11 Å. The shortest Tl–Tl distance is 3.81 Å and Tl–Ta 3.81 Å.", "Formation energy: −0.670 eV per atom, from hcp Tl (space group P6_3/mmc), bcc Ta (space group Im-3m) and orthorhombic S₈ (space group Fddd).", "Magnetism: no moments survive from a start with parallel spins.", "Band gap (vdW-DF-cx): 2.45 eV, indirect, from N to H. The least direct gap is 2.47 eV, at N. Spin–orbit coupling, which is left out, may narrow this gap. In our tests on 202 insulators with thallium, pooled over methods from PBE and r²SCAN to hybrids and G₀W₀, it took 0.15 eV off the gap in the median, and up to 1.0."]}, "run_times": {"this_calculation": ["VASP, vdW-DF-cx single point (8 atoms, 3×3×3 k-mesh, spin-polarised, light settings): 60 s on 16 vCPUs (AMD EPYC).", "The learned potential PET-OMat, finite-difference Hessian to precondition DFT's relaxation, 2 runs (8 atoms): 11 to 12 s each on 4 vCPUs (AMD EPYC).", "VASP, vdW-DF-cx relaxation, 2 runs (8 atoms): 98 s (5×5×5 k-mesh, 3 steps) and 1.8 min (3×3×3 k-mesh, 4 steps) on 16 vCPUs (AMD EPYC).", "VASP, vdW-DF-cx single point with band energies (8 atoms, 4×4×4 k-mesh, bands at 70 k-points): 2.0 min on 16 vCPUs (AMD EPYC).", "Together these used 1.7 vCPU-hours."]}}